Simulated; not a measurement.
{"formula": "Au4SnBi2Sb", "space_group": "I4/mmm", "property": "Bader charges", "method": {"name": "r²SCAN+rVV10, with Bader's analysis of the density", "program": "our DFT code", "known_error": "In our tests on over 100 crystals, our DFT code's and VASP's mean charges of an element differed by 0.01 e in the median, and by about 0.3 e at most, in perchlorates, where our DFT code's match a calculation with all the electrons."}, "notes": ["A Bader charge is not an oxidation state: in a salt it's usually smaller, and in an alloy it also counts how the atoms share the space.", "Our own script averages the atoms' charges, and gives any maximum of the density on a bond between two like atoms of a non-metal or metalloid to those atoms.", "Electrons between the atoms, as in an electride, count as an atom's unless the density has a maximum there.", "The values leave out spin–orbit coupling."], "structure": {"cell": {"a": 5.765, "c": 11.529}, "sites": [["Au", "4c", 0, 0.5, 0], ["Au", "4e", 0, 0, 0.2476], ["Sn", "2a", 0, 0, 0], ["Bi", "4d", 0, 0.5, 0.25], ["Sb", "2b", 0, 0, 0.5]], "relaxed_in": "r²SCAN+rVV10", "starting_structure": "a calculated one from the Alexandria database"}, "values": {"mean_charges_e": {"Au": -0.64, "Sn": 0.77, "Bi": 0.64, "Sb": 0.5}, "mean_basin_volumes_Å3": {"Au": 24.9, "Sn": 21.1, "Bi": 23.6, "Sb": 23.6}}, "ground_state": {"method": "r²SCAN+rVV10", "program": "our DFT code", "energy_above_hull_meV_per_atom": 46, "magnetic_order": "none"}, "notes_on_the_results": {"notes": ["The remaining notes are on the crystal's structure and ground state.", "The crystal's relaxation began in space group Fmmm with 8 atoms in the primitive cell, and ended within 0.03 Å of the higher symmetry of space group I4/mmm."]}, "run_times": {"this_property": ["Our DFT code, r²SCAN+rVV10 single point with Bader charges (8 atoms, 432 k-points): 27 s on 4 vCPUs (AMD EPYC)."]}}